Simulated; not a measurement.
{"formula": "MgNiW2O8", "space_group": "P1", "property": "refractive index and optical absorption", "method": {"name": "r²SCAN+U by independent particles, moved to HSE06's gap, without excitons, local fields, phonons or spin–orbit coupling", "program": "dft", "known_error": "We have no test on magnets, and in our tests on 54 other crystals with direct gaps over 1.2 eV, it missed the refractive index measured below the gap by 3% on average."}, "notes": ["In a magnet one shift for all transitions is crude, and those within an ion's own shell, which colour many such crystals, are missing. If p, d or f levels of W form a band edge, spin–orbit coupling mixes them, which can brighten a weak or forbidden transition, though not one that parity forbids, and can shrink the spread between polarisations.", "Spin–orbit coupling, which is left out, narrows the band gap by an estimated 0.06 eV, and may move the onsets by as much.", "The onsets share the error of HSE06's gap. In our tests on 44 magnetic insulators of 3d metals, HSE06 missed the measured gap, mostly an edge of absorption, by 0.7 eV on average, and was usually too wide.", "The remaining notes are on the crystal's structure and ground state.", "In our tests on oxides of divalent Mn or Ni, the gap in r²SCAN with a U was mostly too narrow, by up to 1.8 eV.", "r²SCAN+U can choose the wrong magnetic order, or give one to a crystal that really has none."], "caution": "The crystal's structure or ground state is in some doubt; see the notes after the results.", "values": {"refractive_index_at_long_wavelengths": 2.12, "electronic_permittivity": 4.5, "refractive_index_at_589_nm": 2.18, "refractive_index_at_589_nm_by_polarisation": {"at 30° from c": 2.11, "at 31° from a": 2.17, "at 29° from b": 2.26}, "birefringence_at_long_wavelengths": 0.136, "birefringence_at_589_nm": 0.152, "abbe_number": 27, "onset_of_direct_absorption_at_1_per_μm_eV": 4.75, "onset_above_band_gap_eV": 0.08, "onset_of_direct_absorption_at_10_per_μm_eV": 4.99, "direct_absorption_at_589_nm_per_μm": 0, "efficiency_of_an_ideal_solar_cell_0.5_μm_thick_by_direct_absorption_percent": 0.0}, "structure": {"cell": {"a": 4.919, "b": 5.709, "c": 5.769, "alpha": 69.64, "beta": 88.72, "gamma": 64.58}, "sites": [["Mg", "1a", 0, 0, 0], ["Ni", "1a", 0.5245, 0.9607, 0.6961], ["W", "1a", 0.2961, 0.426, 0.0394], ["W", "1a", 0.7614, 0.482, 0.3871], ["O", "1a", 0.1976, 0.2509, 0.3762], ["O", "1a", 0.2597, 0.2039, 0.8978], ["O", "1a", 0.2964, 0.7228, 0.7941], ["O", "1a", 0.3588, 0.6677, 0.2501], ["O", "1a", 0.7044, 0.2381, 0.1619], ["O", "1a", 0.7483, 0.2008, 0.653], ["O", "1a", 0.7751, 0.7057, 0.5234], ["O", "1a", 0.8587, 0.6876, 0.0411]], "relaxed_in": "r²SCAN+U (U = 2.4 eV on Ni and 3 eV on W)", "starting_structure": "a calculated one from the Materials Project"}, "ground_state": {"method": "r²SCAN+U", "program": "dft", "energy_above_hull_meV_per_atom": 52, "magnetic_order": "antiferromagnetic"}, "notes_on_the_results": {"notes": ["Every transition is moved up by 0.94 eV, which makes the least direct gap 4.72 eV, as in HSE06. The band gap in HSE06 is 4.67 eV, and without phonons nothing is absorbed between the two.", "The transition across r²SCAN+U's least direct gap is weak: its Kane energy 2|p|²/m is 0.08 eV, as a mean over polarisations. The first transition at that point whose mean Kane energy is 1 eV or more lies 1.45 eV higher.", "Some polarisation reaches 1 per μm at 4.74 eV, and at 4.82 eV all of them do, a spread of 0.08 eV. The first polarisation lies at 33° from a and the last at 35° from b, 88° apart.", "Up to 12 eV, the mean ε₂, smoothed by 0.1 eV, has peaks of 6.5 at 6.4 eV and 4.6 at 10.5 eV.", "The remaining notes are on the crystal's structure and ground state.", "Learned potentials relaxed some other structures of this formula and put them higher, and DFT didn't calculate them, so one may still be lower."]}, "run_times": {"this_property": ["HSE06 single point with band energies (24 atoms, 24 k-points, bands at 7 k-points, spin-polarised): 2.5 min on 16 vCPUs (AMD EPYC).", "r²SCAN+U single point with independent-particle optics (24 atoms, 168 k-points, 197 bands, k·p interpolation between the k-points, spin-polarised): 3.6 min on 16 vCPUs (AMD EPYC).", "r²SCAN+U single point with independent-particle optics (24 atoms, 168 k-points, 1 k-point for the optics, 69 empty bands, spin-polarised): 4.5 min on 16 vCPUs (AMD EPYC).", "Together these used 2.8 vCPU-hours."]}}